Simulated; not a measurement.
{"formula": "CoIr2Te6", "space_group": "C2/m", "property": "relaxed structure and formation energy", "method": {"name": "r²SCAN", "program": "our DFT code", "known_error": "On magnetic metals in our tests, it missed measured formation enthalpies by 0.08 eV per atom and volumes by 2% on average. Its competing phases and elements may have used any of our builds. Put on one zero, their energies agreed within 0.13 meV per atom in nine of ten, but about one magnetic run in fifty ended in another state."}, "notes": ["A learned potential took the relaxation's first steps, and DFT finished it. No distortion of lower symmetry was looked for, except any that an order of spins or orbitals brings, so the crystal may be unstable against one.", "The values with spin–orbit coupling rest on a further run, with no atom moved and the spins started along c. All the others leave it out. In our tests on six compounds, our DFT code and VASP differed by 0.01 eV per atom on average in the coupling's effect on the formation energy.", "The hull is built from a list of measured and predicted phases of these elements, in the same method. Most of those were relaxed by a learned potential and then loosely by DFT, which in a few left the potential's cell as it was.", "In our tests the cohesive energies of 22 transition metals missed by 0.4 eV per atom on average, and a compound carries its elements' errors in proportion.", "The states at the Fermi level are averaged over about 0.1 eV.", "A label such as Te1 counts that element's sites, in the structure's order.", "The formation energy is relative to ferromagnetic fcc Co (lower in r²SCAN than its usual form), fcc Ir and trigonal Te.", "Our list of phases has no other structure of this formula, so none was compared.", "r²SCAN can give a metal moments that are too large, or that the real one lacks, and can choose the wrong order."], "caution": "Some of these results are doubtful; see the notes after them.", "structure": {"cell": {"a": 19.839, "b": 3.99, "c": 5.371, "beta": 90.3}, "sites": [["Co", "2a", 0, 0, 0], ["Ir", "4i", 0.3416, 0, 0.5115], ["Te", "4i", 0.1173, 0, 0.2055], ["Te", "4i", 0.2177, 0, 0.738], ["Te", "4i", 0.4574, 0, 0.2779]], "relaxed_in": "r²SCAN", "before_relaxation": {"source": "a calculated one, made by putting other elements into a structure from the Materials Project or the Crystallography Open Database and relaxing it with the learned potential PET-OMat", "space_group": "C2/m", "cell": {"a": 19.855, "b": 4.004, "c": 5.387, "beta": 90.33}, "sites": [["Co", "2a", 0, 0, 0], ["Ir", "4i", 0.3418, 0, 0.5065], ["Te", "4i", 0.1166, 0, 0.2077], ["Te", "4i", 0.2187, 0, 0.74], ["Te", "4i", 0.4576, 0, 0.2693]]}}, "values": {"formation_energy_eV_per_atom": -0.274, "energy_above_hull_meV_per_atom": 12, "cohesive_energy_eV_per_atom": 3.9, "band_gap_eV": 0.0, "states_at_fermi_level_per_eV_per_atom": 0.26, "unenhanced_sommerfeld_coefficient_mJ_per_K2_per_mol_of_atoms": 0.61, "density_g_per_cm3": 9.44, "volume_Å3_per_atom": 23.62, "magnetic_order": "ferromagnetic", "kind_of_order_is_decided_in_this_method": false, "net_moment_μB_per_formula_unit": 0.58, "formation_energy_with_spin_orbit_eV_per_atom": -0.26, "band_gap_with_spin_orbit_eV": 0.0, "states_at_fermi_level_with_spin_orbit_per_eV_per_atom": 0.27, "dimensions_of_bonding": 3, "is_polar": false, "nearest_neighbours_Å": {"Co–Te": 2.57, "Ir–Te": 2.62}, "neighbours": {"Co": "6 Te (2 at 2.57 and 4 at 2.63 Å) [CoTe₆ octahedron, angles 82 to 98°]", "Ir": "6 Te at 2.62 to 2.75 Å [IrTe₆ octahedron, angles 80 to 98°]", "Te1": "1 Co at 2.57 Å and 2 Ir at 2.63 Å", "Te2": "3 Ir (2 at 2.67 and 1 at 2.75 Å)", "Te3": "1 Ir at 2.62 Å, 2 Co at 2.63 Å and 1 Te at 2.92 Å"}, "shortest_distances_of_other_pairs_Å": {"Co–Co": 3.99, "Ir–Ir": 3.99}, "lowest_mixture_of_other_formulas": [{"formula": "IrTe2", "space_group": "Pnma", "share_of_atoms": 0.667, "formation_energy_eV_per_atom": -0.346, "structure_is_from": "the Materials Project"}, {"formula": "CoTe2", "space_group": "Pnnm", "share_of_atoms": 0.333, "formation_energy_eV_per_atom": -0.167, "structure_is_from": "the Materials Project"}], "energy_above_that_mixture_meV_per_atom": 12}, "notes_on_the_results": {"notes": ["Through its 6 Te, Co shares edges with 2 Co, and corners with 8 Ir. Through its 6 Te, Ir shares edges with 4 Ir, and corners with 4 Co.", "The IrTe₂ in the mixture lies 37 meV per atom below a measured form, which is in space group P-3m1 (COD 9009106).", "The magnetic order is undecided, since the lowest states are too close to rank with confidence.", "Its electrons could fill whole bands, but these overlap the next by at least 1.02 eV."]}, "run_times": {"relaxation_and_ground_state": ["The learned potential PET-OMat, first guess at the structure, which DFT may not use (9 atoms): 8 s on 4 vCPUs (AMD EPYC).", "Our DFT code, r²SCAN single point, 2 runs (9 atoms): 13 s (200 k-points, light settings) and 15 s (48 k-points, spin-polarised) on 4 vCPUs (AMD EPYC).", "Our DFT code, r²SCAN single point, 18 runs (spin-polarised): from 12 s (9 atoms, 200 k-points, light settings) to 73 s (36 atoms, 80 k-points, light settings) on 16 vCPUs (AMD EPYC), summing to 9.5 min.", "Our DFT code, r²SCAN relaxation (9 atoms, 200 k-points, spin-polarised, 7 steps): 31 s on 16 vCPUs (AMD EPYC).", "Our DFT code, r²SCAN single point with band energies (9 atoms, 480 k-points, bands at 264 k-points, spin-polarised): 44 s on 16 vCPUs (AMD EPYC).", "Our DFT code, r²SCAN single point with density of states (9 atoms, 100 k-points, 800-point k-mesh for the density of states, spin-polarised): 25 s on 16 vCPUs (AMD EPYC).", "Our DFT code, r²SCAN+SOC single point with density of states (9 atoms, 100 k-points, 800-point k-mesh for the density of states): 65 s on 16 vCPUs (AMD EPYC).", "Together these used 3.3 vCPU-hours."]}}